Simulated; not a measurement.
{"formula": "MnCuAu2", "space_group": "Pmmn", "property": "Mössbauer parameters", "of": {"nucleus": "197Au"}, "method": {"name": "r²SCAN", "program": "dft", "known_error": "Those of linear gold(I) were 11 to 38% too small, and those of square-planar gold(III) up to 1.9 mm/s off, most of all where the measured one is near zero. These runs use the DFT code's usual PAW data, as the ground state did."}, "notes": ["The hyperfine field rests on the calculated magnetic order, leaves out its orbital and dipolar parts, which can be as large, and isn't given as a value. It has hardly been tested at this nucleus, and may be several times off.", "Spin–orbit coupling is left out, which can move the gradients at and beside Au. In our tests it moved some heavy elements' by next to nothing, and Bi's in Bi₂Se₃ by over half.", "The gradients are those of the magnetic state, whose order, uneven filling of the orbitals or slight distortion can give a site a gradient or an asymmetry that the structure's symmetry forbids.", "The line was fitted to shifts from −1.47 to +2.45 mm/s, so one outside that range may be further off.", "The remaining notes are on the crystal's structure and ground state.", "r²SCAN can give a metal moments that are too large, or that the real one lacks, and can choose the wrong order."], "values": {"sites": {"Au": {"isomer_shift_mm_per_s": null, "quadrupole_splitting_mm_per_s": -0.5, "Vzz_1e21_V_per_m2": -4.75, "asymmetry": 0.08, "Vzz_axis": "at 71° to its shortest bond (to Mn)", "contact_hyperfine_field_T": null}}}, "structure": {"origin_choice": 2, "cell": {"a": 4.586, "b": 5.673, "c": 4.748}, "sites": [["Mn", "2a", 0.25, 0.25, 0.1755], ["Cu", "2b", 0.25, 0.75, 0.1807], ["Au", "4e", 0.25, 0.5006, 0.6887]], "relaxed_in": "r²SCAN", "starting_structure": "a calculated one from the Alexandria database"}, "ground_state": {"method": "r²SCAN", "program": "dft", "energy_above_hull_meV_per_atom": 28, "magnetic_order": "ferromagnetic"}, "notes_on_the_results": {"notes": ["The parameters are for atoms at rest. Velocities are for the γ ray of 77.3 keV. The splitting has the sign of eQVzz, for the ground level's tabulated quadrupole moment Q of +547 mb (Stone, IAEA, INDC(NDS)-0833, 2021).", "At Au the isomer shift comes out as +2.54 mm/s.", "At Au, a coarser mesh of k-points changes the quadrupole splitting by 0.04 mm/s.", "At Au the calculation gives a contact hyperfine field of −145.6 T, counted as positive along the crystal's net spin moment.", "By Löwdin's projections in the DFT code, Au's d orbitals hold 9.72 electrons, and dxy + dx²−y² − (dxz + dyz)/2 − dz² is +0.01, with z along the axis of Vzz. These counts move charge from anions to cations, so they compare only between sites with like neighbours, and to about 0.03 electron. A positive imbalance makes Vzz more positive, but uneven p orbitals, which aren't counted, often outweigh it.", "The isomer shift is against a source in Pt, from the density at the nucleus by a straight line that is fitted to the measured shifts of 12 sites. It misses those by nearly a fifth of their range, so the shift isn't given as a value."]}, "run_times": {"this_property": ["r²SCAN single point with electric field gradients (8 atoms, 3,120 k-points, spin-polarised): 87 s on 16 vCPUs (Intel Xeon).", "r²SCAN single point with electric field gradients on a coarser k-mesh as a check (8 atoms, 1,440 k-points, spin-polarised): 74 s on 16 vCPUs (Intel Xeon).", "r²SCAN single point (8 atoms, 864 k-points, spin-polarised): 62 s on 16 vCPUs (AMD EPYC).", "Together these used 59 vCPU-minutes."]}}